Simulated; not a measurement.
{"material": "amorphous SiO₂/largely crystalline HfO₂ with an oxide layer of 75% Mo and 25% Tc", "family": "dipole layers between amorphous silica and largely crystalline hafnia", "design": {"dopant": "Tc", "codopant": "Mo", "share": 75}, "added_cations_1e14_per_cm2": {"Mo": 5.44, "Tc": 1.81}, "method": "Learned potentials made this structure. NEP89 quenched the two films, and PET-MAD relaxed them, and then, with every mass set to 25 u, melted the middle of the stack at 5000 K, held it at 3200 K for 4.5 ps, cooled it to 1400 K in 9 ps and then to 100 K, and relaxed it. r²SCAN at 500 eV (PAW, Γ point, dipole correction) then relaxed it for up to 12 steps, towards 0.12 eV/Å. Atoms tagged 0 stayed where the potentials put them, and those tagged 2 moved as one body. The undoped stacks' and crystalline oxides' values were calculated beforehand in the DFT code, with the same PAW files. A threshold shift is the vacuum step of a blank, which is the same stack with a layer of HfO₂, less this stack's. In trials with Tc alone, no chain of bonds joined the silica to the hafnia in 8 of 11 cells. The shift of such a cell is that of two separate faces with the oxide between them, and not of a bonded gate stack.", "check_against_measurements": "This method missed its check: for six elements, differences between mean shifts were 0.32 V off, where 0.25 was allowed and predicting no change gives 0.44. That supports a large change's direction, and not its size. The other quantities are unchecked. No measured shift was compared for Mo. No measured shift was compared for Tc.", "limits": "There is no silicon channel, gate metal or fixed charge, and the layer was put at the interface by hand. The potentials have no explicit long-range electrostatics. PET-MAD's energies favour large dipoles more than r²SCAN's do, so it probably exaggerates differences between layers. The slab's free faces can set its gap. The melt's height is fixed by an assumed volume for each oxide, which the added thickness mostly repeats.", "note": "This is one small glass. Its step scatters from glass to glass by 0.6 to 1.2 V, depending on the layer, so only the mean of many is a prediction. A state's shares are as the DFT code divides it among the atoms, and another division would give other shares.", "zero_of_the_shifts": "The blank only adds HfO₂ to HfO₂, which should shift nothing, yet its vacuum step lies 0.26 ± 0.05 V from that of the stack with no layer, for an unknown cause. So the zero of these shifts is unsure by about that much, and those from the blank were mostly more negative than the measured ones.", "r2SCAN": {"vacuum_step_hafnia_less_silica_eV": 0.124, "slab_gap_eV": 0.688, "highest_filled_state_shares": {"O": 0.96, "Si": 0.0, "Hf": 0.04, "Mo": 0.0, "Tc": 0.0}, "lowest_empty_state_shares": {"O": 0.36, "Si": 0.02, "Hf": 0.0, "Mo": 0.58, "Tc": 0.03}, "threshold_shift_V": -0.92, "largest_force_left_eV_per_angstrom": 1.035, "dopants": {"Mo": {"effective_coordination_number": 3.99, "oxygen_bond_angstrom": 1.795, "share_of_its_oxygens_on_Si": 0.18, "share_of_its_oxygens_on_Hf": 0.45}, "Tc": {"effective_coordination_number": 4.05, "oxygen_bond_angstrom": 1.752, "share_of_its_oxygens_on_Si": 0.0, "share_of_its_oxygens_on_Hf": 0.67}}, "Si_O_Si_bridges": 44, "oxygens_on_one_Si": 8, "O_O_bonds": 0}, "structure_from_the_learned_potentials": {"cell_angstrom": [10.5, 10.5, 31.0], "elements": "O Si O O Si O O O Si O O O Si Si O O Si O O Si Si Si O O O O O O O Si Si O O Si O Si Si O Si O O O O O O O Si O O Si O Si O Si O Si O O O Si O O O Si O O Si Si O O O O O O Hf O O Hf O Hf O Hf O O Hf O O O O O O Hf O O Hf Hf O O Hf O Hf O O O O O O Hf Hf Hf O Hf O Hf Hf O Hf O O O O Hf O O O Hf Hf O O Hf O O O Hf O O Hf O O O Hf O O O O O O O O O O Mo Mo O O Tc Tc O O O O O O O Mo O O Mo O Mo Mo O O O O O O", "tags": "111010011110011110000000011011011100110100001000111110100110100100001011222122221211212122112121111122112111112221121122112212211222121112221221111111111111111111111111111111111", "positions_angstrom": [[0.521, 8.492, 12.456], [8.788, 8.778, 16.084], [5.928, 6.103, 9.047], [5.727, 4.44, 7.227], [4.025, 8.21, 12.758], [9.86, 3.636, 5.827], [4.069, 10.345, 7.566], [7.429, 7.782, 10.256], [0.854, 1.772, 11.751], [6.893, 3.884, 9.615], [5.518, 7.813, 12.2], [3.89, 1.062, 5.223], [5.192, 7.603, 6.011], [6.13, 1.062, 10.713], [0.852, 4.781, 9.845], [3.19, 5.866, 9.166], [1.579, 6.08, 9.182], [2.062, 2.992, 5.576], [9.553, 6.292, 5.985], [6.739, 4.906, 8.384], [4.602, 10.347, 6.02], [10.162, 10.208, 6.453], [0.714, 2.523, 7.763], [4.682, 3.587, 5.139], [3.867, 2.398, 7.482], [7.316, 8.389, 15.629], [2.28, 1.252, 12.218], [0.279, 1.008, 5.656], [8.935, 2.323, 9.048], [8.414, 8.578, 9.258], [3.622, 2.554, 5.862], [1.271, 7.332, 10.194], [4.909, 1.415, 11.724], [5.991, 8.39, 10.768], [6.201, 0.14, 6.188], [4.479, 6.776, 8.855], [1.322, 7.178, 11.82], [0.586, 1.435, 10.196], [4.22, 1.172, 8.508], [3.275, 0.82, 9.813], [7.399, 4.626, 5.251], [4.439, 8.884, 5.313], [8.222, 4.952, 7.698], [5.248, 6.187, 5.217], [5.692, 1.393, 9.172], [1.017, 6.368, 7.693], [5.783, 4.693, 5.634], [9.318, 7.638, 8.321], [0.388, 5.888, 12.164], [0.11, 4.552, 11.281], [3.618, 9.606, 11.998], [3.529, 0.614, 11.428], [10.172, 0.88, 12.528], [8.778, 4.847, 6.152], [6.354, 9.971, 10.846], [7.301, 9.563, 6.691], [8.658, 9.953, 5.912], [0.762, 3.323, 12.099], [5.259, 4.84, 13.496], [10.303, 7.266, 7.077], [7.468, 1.878, 11.134], [10.142, 0.188, 8.007], [4.367, 7.405, 7.382], [8.121, 3.071, 10.229], [7.586, 9.566, 8.293], [0.325, 8.695, 6.423], [10.347, 1.604, 8.774], [0.586, 2.57, 6.148], [9.069, 4.109, 11.049], [6.732, 8.081, 6.288], [9.366, 9.455, 10.336], [4.708, 8.085, 9.812], [8.748, 9.395, 23.846], [5.248, 6.672, 24.046], [1.749, 8.146, 25.432], [0.148, 6.906, 18.569], [3.49, 1.75, 25.855], [10.495, 0.31, 24.325], [5.241, 4.143, 23.849], [10.495, 5.559, 24.332], [9.159, 2.366, 15.326], [5.25, 8.145, 25.436], [2.755, 7.147, 19.181], [0.275, 0.845, 17.239], [6.996, 0.308, 24.333], [0.262, 8.728, 21.25], [6.994, 1.748, 25.86], [8.96, 2.22, 18.138], [10.498, 9.441, 25.799], [1.746, 6.672, 24.044], [5.809, 8.089, 21.148], [8.639, 4.216, 21.667], [1.745, 1.422, 24.04], [1.094, 10.109, 19.308], [8.742, 2.895, 25.436], [2.988, 9.23, 18.396], [3.256, 7.368, 21.726], [7.184, 5.577, 22.084], [7.308, 1.654, 19.392], [3.17, 4.834, 21.926], [1.742, 2.894, 25.433], [7.001, 9.442, 25.809], [8.395, 8.243, 20.451], [0.002, 4.97, 22.27], [3.498, 7.002, 25.855], [3.524, 0.272, 22.302], [8.755, 5.452, 20.029], [1.47, 3.732, 21.679], [10.073, 8.604, 19.303], [5.4, 8.132, 15.884], [10.495, 1.747, 25.856], [3.496, 5.559, 24.33], [8.747, 6.672, 24.045], [0.186, 1.57, 19.243], [1.757, 10.242, 21.444], [8.745, 1.425, 24.043], [10.38, 4.946, 18.894], [3.266, 0.488, 17.394], [3.5, 9.444, 25.807], [10.499, 6.999, 25.86], [1.096, 5.328, 16.882], [8.888, 9.78, 21.776], [5.253, 9.392, 23.85], [5.246, 1.421, 24.046], [5.814, 1.759, 17.727], [8.749, 8.146, 25.433], [6.995, 5.557, 24.334], [10.444, 0.466, 22.272], [4.896, 5.805, 20.104], [3.495, 0.308, 24.33], [6.986, 4.19, 25.81], [1.752, 9.393, 23.846], [1.725, 5.021, 20.04], [5.242, 2.896, 25.435], [6.835, 6.567, 18.331], [3.417, 9.531, 20.262], [5.219, 9.906, 21.48], [8.737, 4.144, 23.852], [7.0, 6.998, 25.861], [1.743, 4.143, 23.85], [6.996, 6.743, 20.432], [10.488, 4.19, 25.806], [3.491, 4.193, 25.807], [7.074, 0.012, 22.236], [9.431, 10.086, 15.311], [10.226, 3.347, 20.364], [4.158, 8.244, 14.342], [5.558, 6.051, 16.102], [6.729, 3.866, 18.647], [8.289, 9.191, 12.911], [0.935, 3.23, 18.087], [5.01, 4.456, 15.105], [4.666, 1.287, 16.55], [1.654, 8.46, 16.944], [8.9, 4.972, 17.317], [3.28, 6.172, 20.553], [9.195, 1.142, 16.463], [9.029, 0.413, 19.958], [7.653, 0.54, 16.887], [6.696, 3.975, 15.915], [3.238, 4.768, 15.479], [2.847, 7.164, 12.297], [1.677, 6.887, 14.736], [9.708, 7.452, 15.636], [7.138, 5.016, 17.433], [1.656, 1.78, 20.79], [5.29, 10.371, 15.737], [2.124, 3.598, 16.663], [9.042, 8.974, 17.646], [9.667, 9.663, 12.119], [0.894, 7.042, 16.207], [4.582, 8.472, 17.584], [7.578, 2.705, 20.989], [4.696, 2.543, 15.145], [5.917, 0.4, 19.931], [3.583, 3.078, 17.452], [1.71, 2.497, 15.461]]}, "structure_after_r2SCAN": {"cell_angstrom": [10.5, 10.5, 31.0], "elements": "O Si O O Si O O O Si O O O Si Si O O Si O O Si Si Si O O O O O O O Si Si O O Si O Si Si O Si O O O O O O O Si O O Si O Si O Si O Si O O O Si O O O Si O O Si Si O O O O O O Hf O O Hf O Hf O Hf O O Hf O O O O O O Hf O O Hf Hf O O Hf O Hf O O O O O O Hf Hf Hf O Hf O Hf Hf O Hf O O O O Hf O O O Hf Hf O O Hf O O O Hf O O Hf O O O Hf O O O O O O O O O O Mo Mo O O Tc Tc O O O O O O O Mo O O Mo O Mo Mo O O O O O O", "tags": "111010011110011110000000011011011100110100001000111110100110100100001011222122221211212122112121111122112111112221121122112212211222121112221221111111111111111111111111111111111", "positions_angstrom": [[0.47, 8.463, 12.436], [8.731, 8.903, 15.483], [5.92, 6.093, 9.042], [5.727, 4.44, 7.227], [3.977, 8.129, 12.665], [9.86, 3.636, 5.827], [4.069, 10.345, 7.566], [7.415, 7.796, 10.208], [0.797, 1.74, 11.715], [6.898, 3.879, 9.601], [5.49, 7.77, 12.147], [3.89, 1.062, 5.223], [5.192, 7.603, 6.011], [6.072, 1.072, 10.726], [0.866, 4.748, 9.823], [3.176, 5.886, 9.161], [1.56, 6.078, 9.188], [2.062, 2.992, 5.576], [9.553, 6.292, 5.985], [6.739, 4.906, 8.384], [4.602, 10.347, 6.02], [10.162, 10.208, 6.453], [0.714, 2.523, 7.763], [4.682, 3.587, 5.139], [3.867, 2.398, 7.482], [7.242, 8.444, 15.148], [2.182, 1.122, 12.212], [0.279, 1.008, 5.656], [8.911, 2.272, 9.054], [8.473, 8.631, 9.302], [3.622, 2.554, 5.862], [1.174, 7.312, 10.173], [4.83, 1.414, 11.719], [5.994, 8.395, 10.742], [6.201, 0.14, 6.188], [4.479, 6.776, 8.855], [1.254, 7.156, 11.805], [0.671, 1.492, 10.13], [4.22, 1.172, 8.508], [3.27, 0.786, 9.796], [7.399, 4.626, 5.251], [4.439, 8.884, 5.313], [8.222, 4.952, 7.698], [5.248, 6.187, 5.217], [5.674, 1.426, 9.175], [1.017, 6.368, 7.693], [5.783, 4.693, 5.634], [9.318, 7.638, 8.321], [0.325, 5.854, 12.12], [0.119, 4.507, 11.256], [3.614, 9.574, 11.996], [3.47, 0.566, 11.418], [9.963, 0.949, 12.294], [8.778, 4.847, 6.152], [6.284, 9.984, 10.812], [7.301, 9.563, 6.691], [8.658, 9.953, 5.912], [0.807, 3.3, 12.078], [5.208, 4.773, 13.004], [10.303, 7.266, 7.077], [7.395, 1.897, 11.15], [10.142, 0.188, 8.007], [4.367, 7.405, 7.382], [8.102, 3.038, 10.228], [7.586, 9.566, 8.293], [0.325, 8.695, 6.423], [10.347, 1.604, 8.774], [0.586, 2.57, 6.148], [9.084, 4.046, 11.026], [6.732, 8.081, 6.288], [9.379, 9.444, 10.443], [4.706, 8.093, 9.783], [8.546, 9.569, 23.278], [5.046, 6.846, 23.477], [1.547, 8.32, 24.863], [-0.119, 7.063, 17.927], [3.288, 1.925, 25.287], [10.293, 0.484, 23.757], [5.039, 4.317, 23.281], [10.293, 5.733, 23.764], [9.582, 2.678, 14.736], [5.048, 8.32, 24.868], [2.571, 7.239, 18.664], [0.116, 0.837, 16.594], [6.794, 0.482, 23.764], [0.038, 8.854, 20.646], [6.792, 1.922, 25.292], [8.657, 2.199, 17.39], [10.296, 9.616, 25.23], [1.544, 6.846, 23.475], [5.659, 8.274, 20.511], [8.445, 4.393, 21.113], [1.543, 1.596, 23.471], [0.919, 10.224, 18.742], [8.54, 3.069, 24.868], [2.872, 9.293, 17.931], [3.136, 7.45, 21.2], [6.994, 5.768, 21.494], [7.071, 1.766, 18.982], [3.016, 4.889, 21.338], [1.54, 3.068, 24.864], [6.799, 9.616, 25.24], [8.179, 8.398, 19.816], [-0.175, 5.092, 21.666], [3.296, 7.176, 25.287], [3.294, 0.466, 21.738], [8.59, 5.604, 19.454], [1.281, 3.832, 21.134], [9.835, 8.762, 18.699], [5.409, 7.988, 15.665], [10.292, 1.921, 25.288], [3.294, 5.733, 23.762], [8.545, 6.847, 23.476], [0.019, 1.642, 18.654], [1.545, 10.365, 20.916], [8.543, 1.599, 23.475], [10.241, 5.072, 18.367], [3.276, 0.579, 16.964], [3.298, 9.618, 25.239], [10.297, 7.174, 25.291], [1.152, 5.415, 16.541], [8.684, 9.881, 21.223], [5.051, 9.567, 23.282], [5.044, 1.595, 23.478], [5.988, 1.534, 17.059], [8.547, 8.32, 24.865], [6.793, 5.732, 23.765], [10.223, 0.589, 21.696], [4.752, 5.916, 19.539], [3.293, 0.482, 23.761], [6.784, 4.364, 25.242], [1.55, 9.567, 23.278], [1.534, 5.12, 19.499], [5.04, 3.07, 24.867], [6.718, 6.651, 17.673], [3.197, 9.578, 19.805], [4.993, 10.043, 21.009], [8.534, 4.319, 23.284], [6.798, 7.172, 25.293], [1.54, 4.317, 23.281], [6.776, 6.868, 19.824], [10.286, 4.364, 25.238], [3.289, 4.367, 25.239], [6.885, 0.166, 21.652], [9.546, 9.988, 14.5], [9.986, 3.438, 19.75], [4.03, 8.024, 14.25], [5.455, 5.916, 15.692], [6.531, 3.911, 18.157], [8.02, 8.957, 12.63], [0.778, 3.264, 17.544], [4.91, 4.363, 14.595], [4.686, 1.162, 15.99], [1.596, 8.542, 16.417], [8.777, 4.944, 16.8], [3.128, 6.255, 20.028], [9.139, 1.449, 15.791], [8.814, 0.572, 19.382], [7.648, 0.802, 15.258], [6.62, 3.898, 15.436], [3.155, 4.724, 14.898], [2.831, 7.117, 12.102], [1.466, 6.821, 14.325], [9.579, 7.477, 15.251], [7.007, 5.006, 16.906], [1.428, 1.882, 20.189], [5.15, 10.216, 15.177], [2.122, 3.642, 16.264], [8.891, 9.363, 16.997], [9.541, 9.608, 12.348], [0.769, 7.094, 15.828], [4.546, 8.567, 17.278], [7.379, 2.869, 20.518], [4.632, 2.463, 14.635], [5.557, 0.717, 19.501], [3.606, 3.229, 17.045], [1.825, 2.444, 15.127]]}, "run_times": ["melt and quench of 2 cells with the learned potential PET-MAD, 64 runs (177 atoms): 2,484 to 8,202 s each on 4 vCPUs (AMD EPYC, Intel Xeon).", "r²SCAN relaxation, 128 runs (177 atoms): 149 to 1,150 s each on 16 vCPUs (AMD EPYC, Intel Xeon).", "HSE06 single point, 4 runs (177 atoms): 838 to 1,922 s each on 16 vCPUs (AMD EPYC, Intel Xeon)."]}